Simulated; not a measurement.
{"formula": "TlPu2O2", "space_group": "I4/mmm", "property": "altermagnetism and spin splitting", "method": {"name": "r²SCAN", "program": "dft", "known_error": "Its classing of a given order agreed with a second analysis for all 137 antiferromagnets in our tests, so it is as sure as the calculated order and structure."}, "notes": ["These values belong to the calculated collinear order, which may well not be the real one, and another order would have others.", "In the calculated order, spins are opposed in half of the Pu–Pu pairs at 3.68 Å and in half at 3.94 Å. The real crystal's pattern can be another.", "The values leave out spin–orbit coupling.", "The remaining notes are on the crystal's structure and ground state.", "A partly filled 5f shell has several states in r²SCAN, and a calculation can end in one that is up to 0.1 eV per atom above the lowest, with another gap and another ranking of the magnetic orders. In our tests, r²SCAN's volumes for metals with moments on plutonium ran from 6% too small to 10% too large.", "The moments on plutonium are the spins alone, without the orbital moment, which opposes the spin and is usually as large or larger. The real moments on plutonium, and their order, may be quite different, and in many such metals they vanish. With five 5f electrons plutonium's real moment is about 1 μB at most, and with six it is zero, so a larger spin here doesn't mean a larger real moment.", "DFT can miss strong correlation in the 5f bands of plutonium, so the real states at the Fermi level may be quite different.", "Without a U, r²SCAN can turn an insulating oxide or halide with moments into a metal.", "r²SCAN can give a metal moments that are too large, or that the real one lacks, and can choose the wrong order."], "caution": "The crystal's structure or ground state is in some doubt; see the notes after the results.", "values": {"is_altermagnet": false, "largest_spin_moment_within_a_sphere_μB": 4.27}, "structure": {"cell": {"a": 3.938, "c": 13.38}, "sites": [["Tl", "2a", 0, 0, 0], ["Pu", "4e", 0, 0, 0.3398], ["O", "4d", 0, 0.5, 0.25]], "relaxed_in": "r²SCAN", "starting_structure": "a guess, made by putting other elements into another crystal's structure, and relaxing or resizing it with learned potentials"}, "ground_state": {"method": "r²SCAN", "program": "dft", "energy_above_hull_meV_per_atom": 11, "magnetic_order": "antiferromagnetic", "kind_of_order_is_decided_in_this_method": false}, "notes_on_the_results": {"notes": ["It isn't an altermagnet, since a translation takes one spin's atoms to the other's, which makes the two spins' bands the same at every k-point. None of the orders that were searched is one.", "The remaining notes are on the crystal's structure and ground state.", "The magnetic order is undecided, since the lowest states are too close to rank with confidence.", "In its magnetic order, a distortion strains the crystal by up to 0.4% and shifts atoms by up to 0.02 Å, which is averaged out in the structure that is given."]}}